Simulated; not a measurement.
{"formula": "CaNi2Ge", "space_group": "P6_3/mmc", "property": "relaxed structure and formation energy", "method": {"name": "r²SCAN", "program": "dft", "known_error": "On alloys and other crystals with few anions or none in our tests, it missed measured formation enthalpies by 0.05 eV per atom and volumes by 1.5% on average. Its competing phases and elements may have used any of our builds. Put on one zero, their energies agreed within 0.13 meV per atom in nine of ten, but about one magnetic run in fifty ended in another state."}, "notes": ["A learned potential took the relaxation's first steps, and DFT finished it. No distortion of lower symmetry was looked for, except any that an order of spins or orbitals brings, so the crystal may be unstable against one.", "The hull is built from a list of measured and predicted phases of these elements, in the same method. Most of those were relaxed by a learned potential and then loosely by DFT, which in a few left the potential's cell as it was.", "In our tests the cohesive energies of 22 transition metals missed by 0.4 eV per atom on average, and a compound carries its elements' errors in proportion.", "The states at the Fermi level are averaged over about 0.1 eV.", "The formation energy is relative to fcc Ca, ferromagnetic fcc Ni and diamond Ge.", "Our list of phases has no other structure of this formula, so none was compared."], "structure": {"cell": {"a": 4.055, "c": 9.782}, "sites": [["Ca", "2c", "1/3", "2/3", 0.25], ["Ni", "4f", "1/3", "2/3", 0.5377], ["Ge", "2a", 0, 0, 0]], "relaxed_in": "r²SCAN", "before_relaxation": {"source": "a calculated one from the Open Quantum Materials Database", "space_group": "P6_3/mmc", "cell": {"a": 4.1, "c": 9.842}, "sites": [["Ca", "2c", "1/3", "2/3", 0.25], ["Ni", "4f", "1/3", "2/3", 0.5389], ["Ge", "2a", 0, 0, 0]]}}, "values": {"formation_energy_eV_per_atom": -0.449, "energy_above_hull_meV_per_atom": 1, "cohesive_energy_eV_per_atom": 4.27, "band_gap_eV": 0.0, "states_at_fermi_level_per_eV_per_atom": 0.54, "unenhanced_sommerfeld_coefficient_mJ_per_K2_per_mol_of_atoms": 1.28, "density_g_per_cm3": 5.49, "volume_Å3_per_atom": 17.41, "magnetic_order": "none", "dimensions_of_bonding": 3, "is_polar": false, "nearest_neighbours_Å": {"Ni–Ge": 2.37, "Ca–Ni": 2.81}, "neighbours": {"Ca": "8 Ni (2 at 2.81 and 6 at 3.13 Å) and 6 Ge at 3.39 Å", "Ni": "3 Ge at 2.37 Å, 3 Ni at 2.45 Å and 4 Ca (1 at 2.81 and 3 at 3.13 Å)", "Ge": "6 Ni at 2.37 Å and 6 Ca at 3.39 Å [distorted icosahedron]"}, "lowest_mixture_of_other_formulas": [{"formula": "Ca2Ni3Ge2", "space_group": "Pmma", "share_of_atoms": 0.7, "formation_energy_eV_per_atom": -0.512, "structure_is_from": "the Materials Project"}, {"formula": "CaNi4Ge", "space_group": "Cmmm", "share_of_atoms": 0.3, "formation_energy_eV_per_atom": -0.305, "structure_is_by_analogy": true}], "energy_above_that_mixture_meV_per_atom": 1}, "notes_on_the_results": {"notes": ["The relaxed crystal is itself among the listed phases, one built by analogy with a form of CaNi₂Si.", "No lower state came from starting with parallel or opposed spins."]}, "run_times": {"relaxation_and_ground_state": ["The learned potential PET-OMat, first guess at the structure, which DFT may not use (8 atoms): 7 s on 4 vCPUs (AMD EPYC).", "r²SCAN single point, 10 runs (8 atoms): from 9 s (324 k-points, light settings) to 23 s (324 k-points, spin-polarised, light settings) on 4 vCPUs (AMD EPYC), summing to 2.4 min.", "r²SCAN single point, 2 runs (16 atoms, 200 k-points, spin-polarised, light settings): 14 to 20 s each on 16 vCPUs (AMD EPYC).", "r²SCAN relaxation (8 atoms, 324 k-points, 5 steps): 14 s on 4 vCPUs (AMD EPYC).", "r²SCAN relaxation (8 atoms, 720 k-points, 5 steps): 11 s on 16 vCPUs (AMD EPYC).", "r²SCAN single point with band energies (8 atoms, 400 k-points, bands at 138 k-points): 24 s on 4 vCPUs (AMD EPYC).", "Together these used 25 vCPU-minutes."]}}